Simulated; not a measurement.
{"material": "amorphous Ge₀.₇Hf₀.₃O₂ on 4H-SiC", "family": "amorphous insulators on GaN and silicon carbide", "design": {"channel": "4H-SiC", "host": "Ge", "guest": "Hf", "share": 0.3, "nitrogen": 0}, "what": "one cell of amorphous Ge₀.₇Hf₀.₃O₂", "formula": "Hf11Ge26O74", "method": "Quenched from the melt with the learned potential PET-MAD, which also gave the vibrations, and relaxed with its cell in r²SCAN (our DFT code). The gap with vibrations is from one snapshot, so its difference from the gap at rest is noisy. A gap is at Γ. It passes over one filled level for every 20 anions, and up to as many empty ones that are spread over fewer than ten atoms. The optical permittivity is from r²SCAN in VASP.", "check_against_measurements": {"summary": "Barriers for holes were compared with 18 photoemission values from three groups, mostly of simple oxides on GaN. A change of insulator within one group's values was 0.63 eV off, against 1.03 eV for predicting no change, but among the metal oxides alone it was hardly better than predicting no change. Barriers for electrons failed the same check (1.6 eV off, no better than no change), and oxynitrides, the interface's own dipole and the other properties are unchecked.", "properties": {"barrier for holes": {"bar": "missed, with an error in a change of 0.63 eV, where 0.5 was allowed and predicting no change gives 1.03", "least_change_taken_as_resolved": "0.65 eV"}}, "failed": {"barrier for electrons": "an error in a change of 1.63 eV, against a bar of 0.50 and 1.60 for predicting no change"}}, "known_limit": "Against 12 measured cases on GaN and SiC, ten of this method's conduction edges were within about 0.8 eV, as often high as low. MgO's was about 3 eV too low, and that of an oxide of Al and Ti 1.5 eV too high. So a change in the barrier for electrons between insulators was no better than predicting none.", "caveats": ["By our own rule, a cell is partly crystallised if its cations' strongest Bragg peak is over half a perfect crystal's. Glassy ones have 0.15 to 0.4 of it, and some lie between.", "The hybrid's gaps of these glasses can miss those of real films by about 2 eV either way. Silica's is 9.9 eV against a measured 8.9 (Afanas'ev and Stesmans, 2000), and MgO's barriers on GaN are 2.3 eV for holes and 0.1 for electrons, against a measured 1.2 and 2.8 (Supardan and colleagues, 2019)."], "quench_ps": 14.7, "partly_crystallised": false, "density_g_cm3": 4.514, "optical_permittivity_zz": 2.724, "gap_ev": {"r2scan": 3.73, "hse06": 4.86, "dielectric_dependent_pbe0": 6.804, "dielectric_dependent_pbe0_with_vibrations": 6.725}, "cations": {"Ge": {"anions_around": 4.038, "median_bond_angstrom": 1.751}, "Hf": {"anions_around": 5.727, "median_bond_angstrom": 2.059}}, "largest_force_left_ev_angstrom": 0.048, "structure_from_learned_potential": {"lattice_angstrom": [[12.29, 0.0, 0.0], [0.0, 12.29, 0.0], [0.0, 0.0, 12.29]], "sites_fractional": [["O", 0.8469, 0.6484, 0.6788], ["Ge", 0.4735, 0.8432, 0.3917], ["O", 0.46, 0.9886, 0.0559], ["O", 0.9406, 0.7966, 0.5276], ["Ge", 0.9967, 0.3869, 0.0483], ["O", 0.6732, 0.2779, 0.3231], ["Ge", 0.8544, 0.9597, 0.3455], ["O", 0.1773, 0.6822, 0.8524], ["O", 0.0415, 0.9277, 0.1142], ["Ge", 0.7592, 0.3189, 0.0448], ["O", 0.3986, 0.5585, 0.1887], ["O", 0.7941, 0.0638, 0.2732], ["O", 0.7706, 0.7798, 0.8827], ["Hf", 0.2906, 0.6789, 0.2093], ["O", 0.5292, 0.1374, 0.2001], ["O", 0.3201, 0.8534, 0.9279], ["O", 0.2276, 0.0352, 0.0071], ["Hf", 0.6867, 0.4535, 0.2791], ["Ge", 0.5509, 0.7228, 0.161], ["O", 0.3816, 0.3199, 0.8227], ["O", 0.2196, 0.9896, 0.3937], ["Ge", 0.8031, 0.8346, 0.546], ["Ge", 0.0552, 0.8541, 0.5893], ["O", 0.1973, 0.5632, 0.2684], ["Hf", 0.7274, 0.5535, 0.576], ["O", 0.7469, 0.7141, 0.4879], ["O", 0.4198, 0.7505, 0.1281], ["O", 0.3736, 0.1098, 0.6031], ["Ge", 0.3318, 0.9399, 0.0418], ["Ge", 0.5381, 0.238, 0.2945], ["O", 0.2036, 0.1854, 0.4395], ["O", 0.0591, 0.4004, 0.3361], ["O", 0.1717, 0.8115, 0.523], ["O", 0.2878, 0.3555, 0.2513], ["O", 0.8328, 0.3864, 0.3131], ["Hf", 0.8246, 0.2229, 0.2593], ["O", 0.5507, 0.2034, 0.727], ["Hf", 0.0878, 0.1116, 0.3593], ["O", 0.0444, 0.7549, 0.6983], ["Ge", 0.716, 0.4348, 0.8244], ["O", 0.1448, 0.5421, 0.6594], ["Ge", 0.1337, 0.8304, 0.1544], ["Ge", 0.102, 0.0035, 0.7675], ["O", 0.702, 0.4245, 0.1157], ["O", 0.0244, 0.1284, 0.008], ["O", 0.0023, 0.5336, 0.8025], ["O", 0.0884, 0.1419, 0.79], ["Hf", 0.5462, 0.8235, 0.667], ["Ge", 0.5175, 0.2828, 0.8405], ["O", 0.2203, 0.2459, 0.9584], ["O", 0.5162, 0.376, 0.2414], ["O", 0.6274, 0.6162, 0.2246], ["O", 0.0175, 0.3331, 0.917], ["Ge", 0.4784, 0.084, 0.6941], ["O", 0.779, 0.9501, 0.4709], ["O", 0.5251, 0.784, 0.5076], ["O", 0.4495, 0.2181, 0.3993], ["O", 0.1721, 0.7092, 0.0953], ["O", 0.6648, 0.5181, 0.4327], ["O", 0.954, 0.1989, 0.3444], ["O", 0.7424, 0.8457, 0.6737], ["O", 0.0363, 0.6074, 0.4585], ["O", 0.3868, 0.3846, 0.0406], ["Ge", 0.2162, 0.8505, 0.3929], ["O", 0.8816, 0.4979, 0.5369], ["O", 0.8223, 0.8324, 0.2864], ["Ge", 0.1647, 0.4284, 0.2501], ["Ge", 0.3935, 0.4194, 0.1791], ["Ge", 0.6544, 0.8452, 0.9431], ["O", 0.4391, 0.9769, 0.3984], ["O", 0.1185, 0.3993, 0.1152], ["O", 0.1371, 0.7847, 0.2929], ["O", 0.6786, 0.9757, 0.9881], ["O", 0.6365, 0.6608, 0.6874], ["O", 0.3916, 0.8172, 0.7035], ["Ge", 0.1508, 0.5503, 0.7998], ["Hf", 0.7313, 0.71, 0.3254], ["Ge", 0.7491, 0.7197, 0.7576], ["Hf", 0.9992, 0.6027, 0.609], ["O", 0.7235, 0.4343, 0.6849], ["O", 0.6414, 0.7621, 0.0603], ["O", 0.7837, 0.3363, 0.9054], ["O", 0.2247, 0.9482, 0.7298], ["O", 0.8954, 0.3051, 0.1106], ["O", 0.5796, 0.4119, 0.854], ["O", 0.4176, 0.0314, 0.8143], ["O", 0.726, 0.1931, 0.1018], ["O", 0.5728, 0.8021, 0.2901], ["O", 0.9924, 0.9748, 0.3778], ["Ge", 0.3006, 0.3589, 0.9315], ["Ge", 0.9157, 0.5798, 0.9081], ["Ge", 0.0652, 0.7694, 0.8436], ["Hf", 0.3449, 0.1065, 0.4488], ["O", 0.1373, 0.1195, 0.2086], ["O", 0.8314, 0.5897, 0.2956], ["O", 0.029, 0.9818, 0.644], ["O", 0.5487, 0.2084, 0.9558], ["O", 0.9332, 0.5131, 0.0311], ["O", 0.0562, 0.9093, 0.8681], ["Ge", 0.091, 0.2115, 0.914], ["Ge", 0.3447, 0.9086, 0.7994], ["O", 0.5603, 0.9811, 0.6434], ["O", 0.267, 0.8916, 0.1623], ["Ge", 0.1126, 0.0529, 0.089], ["O", 0.2219, 0.4695, 0.8889], ["Hf", 0.5861, 0.0919, 0.0557], ["Hf", 0.9404, 0.4991, 0.3811], ["O", 0.7772, 0.5624, 0.8677], ["O", 0.9617, 0.7137, 0.9237], ["O", 0.567, 0.8274, 0.8342], ["O", 0.3403, 0.7763, 0.3574]]}, "structure_after_r2scan": {"lattice_angstrom": [[12.392, -0.023, -0.473], [-0.023, 12.265, -0.331], [-0.473, -0.331, 12.215]], "sites_fractional": [["O", 0.8573, 0.6459, 0.6882], ["Ge", 0.4655, 0.8334, 0.39], ["O", 0.4638, 0.9806, 0.0606], ["O", 0.9439, 0.7954, 0.507], ["Ge", 0.9789, 0.3795, 0.0445], ["O", 0.6649, 0.2852, 0.3272], ["Ge", 0.8412, 0.9767, 0.3614], ["O", 0.1884, 0.6605, 0.8562], ["O", 0.0494, 0.9362, 0.0927], ["Ge", 0.7288, 0.3064, 0.0311], ["O", 0.3742, 0.5364, 0.1499], ["O", 0.7762, 0.0844, 0.3002], ["O", 0.7692, 0.7882, 0.8964], ["Hf", 0.2857, 0.6692, 0.1814], ["O", 0.5237, 0.1488, 0.1866], ["O", 0.3206, 0.8678, 0.9172], ["O", 0.2407, 0.0507, 0.0236], ["Hf", 0.6634, 0.4498, 0.2707], ["Ge", 0.5509, 0.7211, 0.1566], ["O", 0.3877, 0.3085, 0.8295], ["O", 0.2191, 0.9803, 0.4022], ["Ge", 0.8244, 0.8516, 0.5557], ["Ge", 0.0694, 0.8184, 0.574], ["O", 0.1906, 0.5697, 0.251], ["Hf", 0.7308, 0.5721, 0.5759], ["O", 0.7439, 0.737, 0.5014], ["O", 0.4185, 0.7325, 0.1151], ["O", 0.3977, 0.1, 0.608], ["Ge", 0.3318, 0.941, 0.0458], ["Ge", 0.5318, 0.2361, 0.2995], ["O", 0.2072, 0.1794, 0.4574], ["O", 0.0485, 0.4184, 0.324], ["O", 0.1824, 0.786, 0.5054], ["O", 0.2749, 0.3607, 0.2642], ["O", 0.8169, 0.4001, 0.3075], ["Hf", 0.8181, 0.2317, 0.2567], ["O", 0.5694, 0.2125, 0.7341], ["Hf", 0.086, 0.1132, 0.3641], ["O", 0.064, 0.7284, 0.6868], ["Ge", 0.712, 0.4466, 0.82], ["O", 0.1444, 0.4947, 0.6756], ["Ge", 0.1311, 0.833, 0.1387], ["Ge", 0.1088, 0.9957, 0.764], ["O", 0.6739, 0.4095, 0.1117], ["O", 0.0335, 0.1464, 0.0227], ["O", 0.0079, 0.52, 0.8123], ["O", 0.0292, 0.1089, 0.7925], ["Hf", 0.5341, 0.824, 0.6742], ["Ge", 0.5271, 0.2983, 0.8419], ["O", 0.2009, 0.2282, 0.8896], ["O", 0.4979, 0.3757, 0.2543], ["O", 0.6276, 0.6127, 0.2148], ["O", 0.994, 0.3251, 0.9092], ["Ge", 0.5052, 0.0853, 0.704], ["O", 0.7964, 0.9739, 0.4978], ["O", 0.5061, 0.7773, 0.5124], ["O", 0.4469, 0.2056, 0.3966], ["O", 0.1598, 0.7094, 0.0725], ["O", 0.6732, 0.5491, 0.4175], ["O", 0.963, 0.2089, 0.3215], ["O", 0.8151, 0.8638, 0.6973], ["O", 0.0419, 0.595, 0.4858], ["O", 0.3641, 0.3182, 0.0563], ["Ge", 0.2147, 0.8409, 0.3828], ["O", 0.8717, 0.4964, 0.5342], ["O", 0.7924, 0.8497, 0.3054], ["Ge", 0.1532, 0.4336, 0.2439], ["Ge", 0.3727, 0.4013, 0.1787], ["Ge", 0.6502, 0.8437, 0.95], ["O", 0.4373, 0.969, 0.3977], ["O", 0.1076, 0.3768, 0.111], ["O", 0.1227, 0.7941, 0.2745], ["O", 0.6728, 0.9789, 0.9942], ["O", 0.6547, 0.6938, 0.6865], ["O", 0.381, 0.8556, 0.6964], ["Ge", 0.157, 0.5227, 0.8155], ["Hf", 0.7297, 0.7099, 0.3356], ["Ge", 0.7771, 0.744, 0.7606], ["Hf", 0.0017, 0.5689, 0.628], ["O", 0.7104, 0.4544, 0.6788], ["O", 0.6397, 0.7686, 0.0676], ["O", 0.768, 0.3402, 0.8993], ["O", 0.2443, 0.0247, 0.7653], ["O", 0.8729, 0.3145, 0.102], ["O", 0.5747, 0.4333, 0.8439], ["O", 0.4563, 0.0484, 0.8327], ["O", 0.7255, 0.1835, 0.1037], ["O", 0.5635, 0.792, 0.2955], ["O", 0.9821, 0.9883, 0.3759], ["Ge", 0.2949, 0.3292, 0.928], ["Ge", 0.9245, 0.5796, 0.911], ["Ge", 0.0831, 0.7525, 0.8367], ["Hf", 0.3461, 0.0989, 0.4541], ["O", 0.1531, 0.1107, 0.225], ["O", 0.8545, 0.6228, 0.3032], ["O", 0.0629, 0.9511, 0.6309], ["O", 0.5835, 0.2393, 0.962], ["O", 0.9491, 0.5199, 0.0353], ["O", 0.09, 0.8923, 0.8574], ["Ge", 0.0649, 0.2034, 0.9012], ["Ge", 0.3546, 0.9431, 0.8073], ["O", 0.5839, 0.9747, 0.6637], ["O", 0.2705, 0.8808, 0.1541], ["Ge", 0.1231, 0.0624, 0.0931], ["O", 0.2329, 0.4569, 0.9154], ["Hf", 0.5771, 0.0951, 0.0459], ["Hf", 0.9334, 0.5101, 0.3805], ["O", 0.785, 0.5657, 0.8733], ["O", 0.9671, 0.7162, 0.9021], ["O", 0.5535, 0.8243, 0.8415], ["O", 0.3341, 0.7667, 0.34]]}, "run_times": ["r²SCAN and HSE06 on the channel's crystal in our DFT code (8 atoms): 8 s on 16 vCPUs (Intel Xeon).", "melt, quench and vibrations of the glass with PET-MAD, 6 runs (111 atoms): 2,242 to 2,909 s each on 4 vCPUs (AMD EPYC).", "r²SCAN relaxation of the glass in our DFT code, 6 runs (111 atoms): 162 to 898 s each on 16 vCPUs (AMD EPYC).", "levels of the glass in our DFT code, once with HSE06 and twice with dielectric-dependent PBE0, 6 runs (111 atoms): 508 to 974 s each on 16 vCPUs (AMD EPYC).", "melt and quench of the insulator on the channel with PET-MAD, 10 runs (282 atoms): 1,278 to 1,921 s each on 16 vCPUs (AMD EPYC).", "r²SCAN relaxation of the stack in our DFT code, 10 runs (378 atoms): 232 to 785 s each on 16 vCPUs (Intel Xeon)."]}